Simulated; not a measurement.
{"formula": "Rh2CrGe", "space_group": "I4/mmm", "property": "magnetic moments under pressure", "method": {"name": "r²SCAN, from cells of slightly less and more volume with the shape and atoms relaxed, at 0 K", "program": "dft", "known_error": "In our tests of r²SCAN on three strongly magnetic metals, the net moment's fall with pressure was within 12% of the measured one in two of them, but three times too small in YFe₂, and in 29 crystals whose d ln m/d ln V was 1 or more, another meta-GGA found no magnetic order in half, and typically differed by a factor of two in the rest."}, "notes": ["The remaining notes are on the crystal's structure and ground state.", "r²SCAN can give a metal moments that are too large, or that the real one lacks, and can choose the wrong order."], "values": {"log_moment_slope_with_log_volume": 0.96, "hydrostatic_bulk_modulus_GPa": 212}, "structure": {"cell": {"a": 3.938, "c": 7.015}, "sites": [["Rh", "4d", 0, 0.5, 0.25], ["Cr", "2a", 0, 0, 0], ["Ge", "2b", 0, 0, 0.5]], "relaxed_in": "r²SCAN", "starting_structure": "a calculated one from the Alexandria database"}, "ground_state": {"method": "r²SCAN", "program": "dft", "energy_above_hull_meV_per_atom": 0, "magnetic_order": "antiferromagnetic"}, "notes_on_the_results": {"notes": ["With 2% less and more volume (steps of 0.02 in ln V), and the shape and atoms relaxed, in the same magnetic order, the pressure changes by +4.45 and −4.02 GPa, which is a bulk modulus of 212 GPa. Each 1% of volume changes a by 0.36% and c by 0.28%.", "The integral of the spin density's size, which is 0.88 μB per atom, changes by −1.92% when squeezed and by +1.91% when stretched, so d ln m/d ln V is 0.96."]}, "run_times": {"this_property": ["r²SCAN relaxation in a fixed cell, 5 runs (8 atoms, 810 k-points, spin-polarised, 1 step): 15 to 17 s each on 16 vCPUs, summing to 81 s."]}}